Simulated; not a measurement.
{"material": "amorphous Sc₀.₇Zr₀.₃O₁.₆₅ on GaN", "family": "amorphous insulators on GaN and silicon carbide", "design": {"channel": "GaN", "host": "Sc", "guest": "Zr", "share": 0.3, "nitrogen": 0}, "what": "one periodic stack of amorphous Sc₀.₇Zr₀.₃O₁.₆₅ and GaN(0001), with two interfaces", "formula": "Ga120Sc28Zr12H18N120O75", "method": "Quenched from the melt with the learned potential PET-MAD, and partly relaxed in r²SCAN with the channel's inner planes held. The barriers use this stack's line-up, HSE06 edges for the channel, and dielectric-dependent PBE0 edges for the vibrating glass. The channel is two mirrored halves, whose backs are capped with hydrogen and face each other across a gap.", "check_against_measurements": {"summary": "Barriers for holes were compared with 18 photoemission values from three groups, mostly of simple oxides on GaN. A change of insulator within one group's values was 0.63 eV off, against 1.03 eV for predicting no change, but among the metal oxides alone it was hardly better than predicting no change. Barriers for electrons failed the same check (1.6 eV off, no better than no change), and oxynitrides, the interface's own dipole and the other properties are unchecked.", "properties": {"barrier for holes": {"bar": "missed, with an error in a change of 0.63 eV, where 0.5 was allowed and predicting no change gives 1.03", "least_change_taken_as_resolved": "0.65 eV"}}, "failed": {"barrier for electrons": "an error in a change of 1.63 eV, against a bar of 0.50 and 1.60 for predicting no change"}}, "known_limit": "Against 12 measured cases on GaN and SiC, ten of this method's conduction edges were within about 0.8 eV, as often high as low. MgO's was about 3 eV too low, and that of an oxide of Al and Ti 1.5 eV too high. So a change in the barrier for electrons between insulators was no better than predicting none.", "caveats": ["By our own rule, a cell is partly crystallised if its cations' strongest Bragg peak is over half a perfect crystal's. Glassy ones have 0.15 to 0.4 of it, and some lie between.", "The hybrid's gaps of these glasses can miss those of real films by about 2 eV either way. Silica's is 9.9 eV against a measured 8.9 (Afanas'ev and Stesmans, 2000), and MgO's barriers on GaN are 2.3 eV for holes and 0.1 for electrons, against a measured 1.2 and 2.8 (Supardan and colleagues, 2019)."], "quench_ps": 13.8, "partly_crystallised": false, "strongest_bragg_peak_of_the_cations": 0.296, "barriers_ev": {"electrons": 2.262, "holes": 0.411}, "r2scan_gap_at_one_k_point_ev": 2.157, "largest_force_left_ev_angstrom": 0.073, "structure_from_learned_potential": {"lattice_angstrom": [[9.567, 5.524, 0.0], [-9.567, 5.524, 0.0], [0.0, 0.0, 47.215]], "sites_fractional": [["Ga", 0.9987, 0.4971, 0.5944], ["Ga", 0.1666, 0.8325, 0.5943], ["Ga", 0.9989, 0.9983, 0.5927], ["Ga", 0.1642, 0.3322, 0.5944], ["Ga", 0.3333, 0.6663, 0.5966], ["Ga", 0.3313, 0.1653, 0.5932], ["Ga", 0.4977, 0.5008, 0.5952], ["Ga", 0.6653, 0.8312, 0.5918], ["Ga", 0.4997, 0.0002, 0.595], ["Ga", 0.668, 0.3343, 0.5956], ["Ga", 0.8298, 0.6636, 0.5915], ["Ga", 0.8298, 0.1651, 0.5957], ["N", 0.1669, 0.665, 0.5814], ["N", 0.3337, 0.9992, 0.5807], ["N", 0.1656, 0.167, 0.5802], ["N", 0.3315, 0.4999, 0.5817], ["N", 0.4966, 0.8327, 0.5812], ["N", 0.5002, 0.3339, 0.5818], ["N", 0.6617, 0.6629, 0.5792], ["N", 0.8326, 0.0014, 0.5804], ["N", 0.6644, 0.1668, 0.5814], ["N", 0.8331, 0.497, 0.5805], ["N", 0.0002, 0.8312, 0.5802], ["N", 0.9973, 0.3301, 0.5809], ["Ga", 0.1671, 0.6663, 0.5398], ["Ga", 0.3337, 0.9997, 0.5393], ["Ga", 0.1667, 0.1672, 0.539], ["Ga", 0.3333, 0.5004, 0.5399], ["Ga", 0.4987, 0.833, 0.5395], ["Ga", 0.5006, 0.3339, 0.5398], ["Ga", 0.6653, 0.6657, 0.5385], ["Ga", 0.8334, 0.001, 0.5391], ["Ga", 0.6665, 0.1668, 0.5397], ["Ga", 0.8334, 0.4988, 0.5391], ["Ga", 0.0006, 0.8332, 0.5389], ["Ga", 0.9995, 0.3326, 0.5396], ["N", 0.0, 0.5, 0.5257], ["N", 0.1667, 0.8333, 0.5257], ["N", 0.0, 0.0, 0.5257], ["N", 0.1667, 0.3333, 0.5257], ["N", 0.3333, 0.6667, 0.5257], ["N", 0.3333, 0.1667, 0.5257], ["N", 0.5, 0.5, 0.5257], ["N", 0.6667, 0.8333, 0.5257], ["N", 0.5, 0.0, 0.5257], ["N", 0.6667, 0.3333, 0.5257], ["N", 0.8333, 0.6667, 0.5257], ["N", 0.8333, 0.1667, 0.5257], ["Ga", 0.0, 0.5, 0.4842], ["Ga", 0.1667, 0.8333, 0.4842], ["Ga", 0.0, 0.0, 0.4842], ["Ga", 0.1667, 0.3333, 0.4842], ["Ga", 0.3333, 0.6667, 0.4842], ["Ga", 0.3333, 0.1667, 0.4842], ["Ga", 0.5, 0.5, 0.4842], ["Ga", 0.6667, 0.8333, 0.4842], ["Ga", 0.5, 0.0, 0.4842], ["Ga", 0.6667, 0.3333, 0.4842], ["Ga", 0.8333, 0.6667, 0.4842], ["Ga", 0.8333, 0.1667, 0.4842], ["N", 0.1667, 0.6667, 0.4707], ["N", 0.3333, 1.0, 0.4707], ["N", 0.1667, 0.1667, 0.4707], ["N", 0.3333, 0.5, 0.4707], ["N", 0.5, 0.8333, 0.4707], ["N", 0.5, 0.3333, 0.4707], ["N", 0.6667, 0.6667, 0.4707], ["N", 0.8333, 1.0, 0.4707], ["N", 0.6667, 0.1667, 0.4707], ["N", 0.8333, 0.5, 0.4707], ["N", 0.0, 0.8333, 0.4707], ["N", 1.0, 0.3333, 0.4707], ["Ga", 0.1667, 0.6667, 0.4292], ["Ga", 0.3333, 1.0, 0.4292], ["Ga", 0.1667, 0.1667, 0.4292], ["Ga", 0.3333, 0.5, 0.4292], ["Ga", 0.5, 0.8333, 0.4292], ["Ga", 0.5, 0.3333, 0.4292], ["Ga", 0.6667, 0.6667, 0.4292], ["Ga", 0.8333, 1.0, 0.4292], ["Ga", 0.6667, 0.1667, 0.4292], ["Ga", 0.8333, 0.5, 0.4292], ["Ga", 0.0, 0.8333, 0.4292], ["Ga", 1.0, 0.3333, 0.4292], ["N", 0.0, 0.5, 0.4157], ["N", 0.1667, 0.8333, 0.4157], ["N", 0.0, 0.0, 0.4157], ["N", 0.1667, 0.3333, 0.4157], ["N", 0.3333, 0.6667, 0.4157], ["N", 0.3333, 0.1667, 0.4157], ["N", 0.5, 0.5, 0.4157], ["N", 0.6667, 0.8333, 0.4157], ["N", 0.5, 0.0, 0.4157], ["N", 0.6667, 0.3333, 0.4157], ["N", 0.8333, 0.6667, 0.4157], ["N", 0.8333, 0.1667, 0.4157], ["Ga", 0.0, 0.5, 0.3742], ["Ga", 0.1667, 0.8333, 0.3742], ["Ga", 0.0, 0.0, 0.3742], ["Ga", 0.1667, 0.3333, 0.3742], ["Ga", 0.3333, 0.6667, 0.3742], ["Ga", 0.3333, 0.1667, 0.3742], ["Ga", 0.5, 0.5, 0.3742], ["Ga", 0.6667, 0.8333, 0.3742], ["Ga", 0.5, 0.0, 0.3742], ["Ga", 0.6667, 0.3333, 0.3742], ["Ga", 0.8333, 0.6667, 0.3742], ["Ga", 0.8333, 0.1667, 0.3742], ["N", 0.1667, 0.6667, 0.3607], ["N", 0.3333, 1.0, 0.3607], ["N", 0.1667, 0.1667, 0.3607], ["N", 0.3333, 0.5, 0.3607], ["N", 0.5, 0.8333, 0.3607], ["N", 0.5, 0.3333, 0.3607], ["N", 0.6667, 0.6667, 0.3607], ["N", 0.8333, 1.0, 0.3607], ["N", 0.6667, 0.1667, 0.3607], ["N", 0.8333, 0.5, 0.3607], ["N", 0.0, 0.8333, 0.3607], ["N", 1.0, 0.3333, 0.3607], ["H", 0.3333, 1.0, 0.3391], ["H", 0.1667, 0.1667, 0.3391], ["H", 0.3333, 0.5, 0.3391], ["H", 0.5, 0.8333, 0.3391], ["H", 0.6667, 0.6667, 0.3391], ["H", 0.6667, 0.1667, 0.3391], ["H", 0.8333, 0.5, 0.3391], ["H", 0.0, 0.8333, 0.3391], ["H", 1.0, 0.3333, 0.3391], ["Ga", 0.0021, 0.5024, 0.0068], ["Ga", 0.1632, 0.8357, 0.9975], ["Ga", 0.9973, 0.0025, 0.9988], ["Ga", 0.1728, 0.341, 0.998], ["Ga", 0.3404, 0.6714, 0.9991], ["Ga", 0.3343, 0.1684, 0.0068], ["Ga", 0.5037, 0.5045, 0.9998], ["Ga", 0.6686, 0.8374, 0.9998], ["Ga", 0.4989, 0.999, 0.9998], ["Ga", 0.6712, 0.335, 0.9988], ["Ga", 0.832, 0.6694, 0.0015], ["Ga", 0.831, 0.1671, 0.9997], ["N", 0.1706, 0.6719, 0.0122], ["N", 0.3296, 0.9987, 0.0134], ["N", 0.1665, 0.1705, 0.0126], ["N", 0.3358, 0.5022, 0.0134], ["N", 0.5009, 0.8349, 0.0146], ["N", 0.5036, 0.3357, 0.0132], ["N", 0.6657, 0.6691, 0.0143], ["N", 0.8355, 0.0045, 0.014], ["N", 0.6652, 0.1681, 0.0134], ["N", 0.8348, 0.5025, 0.0144], ["N", 0.9999, 0.8377, 0.0136], ["N", 0.0038, 0.3354, 0.0135], ["Ga", 0.1695, 0.6694, 0.055], ["Ga", 0.3331, 0.9981, 0.0554], ["Ga", 0.1647, 0.1669, 0.0552], ["Ga", 0.3337, 0.5003, 0.0546], ["Ga", 0.5007, 0.8334, 0.055], ["Ga", 0.5023, 0.3354, 0.0555], ["Ga", 0.6662, 0.6676, 0.0552], ["Ga", 0.8332, 0.0, 0.0549], ["Ga", 0.6665, 0.1666, 0.0546], ["Ga", 0.8321, 0.5002, 0.0559], ["Ga", 0.0004, 0.8344, 0.0547], ["Ga", 0.0004, 0.3317, 0.0554], ["N", 0.0, 0.5, 0.0686], ["N", 0.1667, 0.8333, 0.0686], ["N", 0.0, 0.0, 0.0686], ["N", 0.1667, 0.3333, 0.0686], ["N", 0.3333, 0.6667, 0.0686], ["N", 0.3333, 0.1667, 0.0686], ["N", 0.5, 0.5, 0.0686], ["N", 0.6667, 0.8333, 0.0686], ["N", 0.5, 0.0, 0.0686], ["N", 0.6667, 0.3333, 0.0686], ["N", 0.8333, 0.6667, 0.0686], ["N", 0.8333, 0.1667, 0.0686], ["Ga", 0.0, 0.5, 0.11], ["Ga", 0.1667, 0.8333, 0.11], ["Ga", 0.0, 0.0, 0.11], ["Ga", 0.1667, 0.3333, 0.11], ["Ga", 0.3333, 0.6667, 0.11], ["Ga", 0.3333, 0.1667, 0.11], ["Ga", 0.5, 0.5, 0.11], ["Ga", 0.6667, 0.8333, 0.11], ["Ga", 0.5, 0.0, 0.11], ["Ga", 0.6667, 0.3333, 0.11], ["Ga", 0.8333, 0.6667, 0.11], ["Ga", 0.8333, 0.1667, 0.11], ["N", 0.1667, 0.6667, 0.1236], ["N", 0.3333, 1.0, 0.1236], ["N", 0.1667, 0.1667, 0.1236], ["N", 0.3333, 0.5, 0.1236], ["N", 0.5, 0.8333, 0.1236], ["N", 0.5, 0.3333, 0.1236], ["N", 0.6667, 0.6667, 0.1236], ["N", 0.8333, 1.0, 0.1236], ["N", 0.6667, 0.1667, 0.1236], ["N", 0.8333, 0.5, 0.1236], ["N", 0.0, 0.8333, 0.1236], ["N", 1.0, 0.3333, 0.1236], ["Ga", 0.1667, 0.6667, 0.165], ["Ga", 0.3333, 1.0, 0.165], ["Ga", 0.1667, 0.1667, 0.165], ["Ga", 0.3333, 0.5, 0.165], ["Ga", 0.5, 0.8333, 0.165], ["Ga", 0.5, 0.3333, 0.165], ["Ga", 0.6667, 0.6667, 0.165], ["Ga", 0.8333, 1.0, 0.165], ["Ga", 0.6667, 0.1667, 0.165], ["Ga", 0.8333, 0.5, 0.165], ["Ga", 0.0, 0.8333, 0.165], ["Ga", 1.0, 0.3333, 0.165], ["N", 0.0, 0.5, 0.1786], ["N", 0.1667, 0.8333, 0.1786], ["N", 0.0, 0.0, 0.1786], ["N", 0.1667, 0.3333, 0.1786], ["N", 0.3333, 0.6667, 0.1786], ["N", 0.3333, 0.1667, 0.1786], ["N", 0.5, 0.5, 0.1786], ["N", 0.6667, 0.8333, 0.1786], ["N", 0.5, 0.0, 0.1786], ["N", 0.6667, 0.3333, 0.1786], ["N", 0.8333, 0.6667, 0.1786], ["N", 0.8333, 0.1667, 0.1786], ["Ga", 0.0, 0.5, 0.22], ["Ga", 0.1667, 0.8333, 0.22], ["Ga", 0.0, 0.0, 0.22], ["Ga", 0.1667, 0.3333, 0.22], ["Ga", 0.3333, 0.6667, 0.22], ["Ga", 0.3333, 0.1667, 0.22], ["Ga", 0.5, 0.5, 0.22], ["Ga", 0.6667, 0.8333, 0.22], ["Ga", 0.5, 0.0, 0.22], ["Ga", 0.6667, 0.3333, 0.22], ["Ga", 0.8333, 0.6667, 0.22], ["Ga", 0.8333, 0.1667, 0.22], ["N", 0.1667, 0.6667, 0.2336], ["N", 0.3333, 1.0, 0.2336], ["N", 0.1667, 0.1667, 0.2336], ["N", 0.3333, 0.5, 0.2336], ["N", 0.5, 0.8333, 0.2336], ["N", 0.5, 0.3333, 0.2336], ["N", 0.6667, 0.6667, 0.2336], ["N", 0.8333, 1.0, 0.2336], ["N", 0.6667, 0.1667, 0.2336], ["N", 0.8333, 0.5, 0.2336], ["N", 0.0, 0.8333, 0.2336], ["N", 1.0, 0.3333, 0.2336], ["H", 0.3333, 1.0, 0.2552], ["H", 0.1667, 0.1667, 0.2552], ["H", 0.3333, 0.5, 0.2552], ["H", 0.5, 0.8333, 0.2552], ["H", 0.6667, 0.6667, 0.2552], ["H", 0.6667, 0.1667, 0.2552], ["H", 0.8333, 0.5, 0.2552], ["H", 0.0, 0.8333, 0.2552], ["H", 1.0, 0.3333, 0.2552], ["O", 0.6649, 0.3486, 0.8449], ["O", 0.158, 0.2697, 0.8515], ["Sc", 0.5452, 0.8461, 0.6583], ["O", 0.4054, 0.3862, 0.7936], ["Zr", 0.9768, 0.8331, 0.9393], ["O", 0.4665, 0.6889, 0.6867], ["O", 0.2843, 0.2058, 0.7374], ["Sc", 0.963, 0.4695, 0.7144], ["O", 0.4936, 0.1878, 0.6789], ["O", 0.5735, 0.0354, 0.7612], ["Zr", 0.6747, 0.5039, 0.9346], ["O", 0.1516, 0.4896, 0.6798], ["O", 0.4809, 0.7048, 0.9109], ["O", 0.8192, 0.1813, 0.6346], ["Sc", 0.1253, 0.8377, 0.714], ["O", 0.789, 0.4073, 0.7397], ["O", 0.0226, 0.9315, 0.846], ["O", 0.219, 0.9959, 0.7955], ["O", 0.5094, 0.4945, 0.9607], ["Sc", 0.2849, 0.4077, 0.8229], ["Sc", 0.993, 0.3147, 0.6581], ["O", 0.348, 0.5922, 0.8446], ["O", 0.0385, 0.4699, 0.8496], ["O", 0.2442, 0.4677, 0.901], ["Sc", 0.3786, 0.9768, 0.7783], ["O", 0.6519, 0.0477, 0.9148], ["Sc", 0.8415, 0.8918, 0.758], ["O", 0.1265, 0.8272, 0.9598], ["O", 0.2637, 0.3003, 0.6844], ["Sc", 0.67, 0.1878, 0.6611], ["O", 0.3014, 0.9169, 0.7388], ["Zr", 0.6574, 0.5056, 0.656], ["O", 0.6686, 0.8769, 0.7332], ["O", 0.7259, 0.8846, 0.7894], ["Sc", 0.4098, 0.2789, 0.7024], ["O", 0.6955, 0.36, 0.9607], ["Sc", 0.1406, 0.0931, 0.873], ["O", 0.0536, 0.1679, 0.9003], ["O", 0.0242, 0.649, 0.6885], ["Sc", 0.8803, 0.4692, 0.8267], ["O", 0.1593, 0.3221, 0.6342], ["O", 0.478, 0.4398, 0.8474], ["O", 0.0132, 0.9228, 0.7286], ["Sc", 0.0166, 0.2943, 0.7741], ["O", 0.9945, 0.0099, 0.9593], ["Sc", 0.0921, 0.1188, 0.7162], ["O", 0.1937, 0.027, 0.6846], ["O", 0.7462, 0.4701, 0.7924], ["Zr", 0.8523, 0.6084, 0.7606], ["O", 0.5326, 0.477, 0.6924], ["Zr", 0.5452, 0.8786, 0.9371], ["Zr", 0.153, 0.6547, 0.6584], ["Sc", 0.4965, 0.6128, 0.8732], ["O", 0.0415, 0.662, 0.7421], ["O", 0.9874, 0.1382, 0.682], ["O", 0.5057, 0.0071, 0.6356], ["Zr", 0.335, 0.0091, 0.6584], ["O", 0.8562, 0.2964, 0.7937], ["O", 0.1882, 0.832, 0.6336], ["Sc", 0.8323, 0.8337, 0.6517], ["O", 0.9366, 0.3133, 0.9121], ["O", 0.1837, 0.3493, 0.9588], ["Sc", 0.1485, 0.1498, 0.6539], ["O", 0.3054, 0.1395, 0.632], ["O", 0.8465, 0.1915, 0.9618], ["O", 0.907, 0.6516, 0.8437], ["O", 0.3041, 0.8392, 0.6844], ["O", 0.3447, 0.1605, 0.8768], ["Sc", 0.6433, 0.7015, 0.7069], ["Sc", 0.0054, 0.197, 0.9386], ["O", 0.1904, 0.4926, 0.7959], ["Zr", 0.2808, 0.1903, 0.7792], ["O", 0.997, 0.9889, 0.6317], ["O", 0.8177, 0.6656, 0.9632], ["O", 0.6, 0.0115, 0.6887], ["O", 0.0764, 0.4386, 0.7434], ["O", 0.0132, 0.4944, 0.6335], ["Sc", 0.7456, 0.2381, 0.929], ["O", 0.9186, 0.7893, 0.7829], ["Sc", 0.567, 0.387, 0.8131], ["O", 0.3425, 0.6691, 0.6369], ["Sc", 0.4425, 0.8742, 0.7181], ["O", 0.8429, 0.2858, 0.6884], ["O", 0.1318, 0.2218, 0.7925], ["Sc", 0.6935, 0.2578, 0.7703], ["O", 0.8305, 0.6618, 0.911], ["Zr", 0.8767, 0.7676, 0.8717], ["O", 0.0346, 0.9113, 0.9007], ["O", 0.8019, 0.6564, 0.6297], ["Sc", 0.3424, 0.5006, 0.6664], ["Sc", 0.2119, 0.6309, 0.8251], ["O", 0.5118, 0.4764, 0.9055], ["O", 0.3612, 0.6662, 0.9607], ["Sc", 0.1944, 0.628, 0.7635], ["Zr", 0.3679, 0.5246, 0.9347], ["O", 0.6684, 0.8264, 0.6304], ["O", 0.9376, 0.1198, 0.7417], ["O", 0.7391, 0.8855, 0.6816], ["O", 0.4932, 0.498, 0.6354], ["Zr", 0.0753, 0.3519, 0.8797], ["O", 0.7735, 0.675, 0.6806], ["O", 0.7358, 0.6739, 0.7422], ["O", 0.3534, 0.8026, 0.797], ["O", 0.6762, 0.3491, 0.6358], ["Sc", 0.7916, 0.0542, 0.7054], ["Sc", 0.5574, 0.8472, 0.7729], ["O", 0.3842, 0.7181, 0.7453], ["O", 0.4927, 0.204, 0.7872], ["O", 0.0559, 0.6422, 0.8017], ["O", 0.674, 0.8562, 0.9618], ["Zr", 0.5246, 0.328, 0.8768], ["Sc", 0.0424, 0.8223, 0.8137], ["O", 0.6635, 0.3499, 0.9079], ["O", 0.6923, 0.7413, 0.8659], ["O", 0.4739, 0.9742, 0.9625]]}, "structure_after_r2scan": {"lattice_angstrom": [[9.567, 5.524, 0.0], [-9.567, 5.524, 0.0], [0.0, 0.0, 47.215]], "sites_fractional": [["Ga", 0.9995, 0.4972, 0.5944], ["Ga", 0.1671, 0.8323, 0.5945], ["Ga", 0.9984, 0.9972, 0.5928], ["Ga", 0.1641, 0.3312, 0.5944], ["Ga", 0.3339, 0.6661, 0.5966], ["Ga", 0.3311, 0.1644, 0.5934], ["Ga", 0.4972, 0.5003, 0.595], ["Ga", 0.6657, 0.8311, 0.5918], ["Ga", 0.5001, 0.0005, 0.5949], ["Ga", 0.6683, 0.3345, 0.5954], ["Ga", 0.8296, 0.6633, 0.5917], ["Ga", 0.8303, 0.1656, 0.5955], ["N", 0.1678, 0.6653, 0.5813], ["N", 0.3338, 0.9987, 0.5806], ["N", 0.1654, 0.1659, 0.5802], ["N", 0.3311, 0.4995, 0.5816], ["N", 0.4973, 0.833, 0.5811], ["N", 0.4999, 0.3335, 0.5817], ["N", 0.6616, 0.6627, 0.5791], ["N", 0.8328, 0.0014, 0.5804], ["N", 0.6648, 0.1671, 0.5812], ["N", 0.8337, 0.4974, 0.5805], ["N", 0.0001, 0.8304, 0.5803], ["N", 0.9977, 0.3301, 0.5808], ["Ga", 0.1672, 0.6664, 0.5399], ["Ga", 0.3337, 0.9997, 0.5394], ["Ga", 0.1666, 0.1671, 0.5391], ["Ga", 0.3331, 0.5004, 0.5399], ["Ga", 0.4987, 0.8331, 0.5396], ["Ga", 0.5005, 0.3338, 0.5399], ["Ga", 0.6654, 0.6657, 0.5386], ["Ga", 0.8336, 0.0012, 0.5392], ["Ga", 0.6665, 0.1668, 0.5398], ["Ga", 0.8335, 0.499, 0.5393], ["Ga", 0.0007, 0.8331, 0.5391], ["Ga", 0.9996, 0.3327, 0.5396], ["N", 0.0, 0.5, 0.5257], ["N", 0.1667, 0.8333, 0.5257], ["N", 0.0, 0.0, 0.5257], ["N", 0.1667, 0.3333, 0.5257], ["N", 0.3333, 0.6667, 0.5257], ["N", 0.3333, 0.1667, 0.5257], ["N", 0.5, 0.5, 0.5257], ["N", 0.6667, 0.8333, 0.5257], ["N", 0.5, 0.0, 0.5257], ["N", 0.6667, 0.3333, 0.5257], ["N", 0.8333, 0.6667, 0.5257], ["N", 0.8333, 0.1667, 0.5257], ["Ga", 0.0, 0.5, 0.4842], ["Ga", 0.1667, 0.8333, 0.4842], ["Ga", 0.0, 0.0, 0.4842], ["Ga", 0.1667, 0.3333, 0.4842], ["Ga", 0.3333, 0.6667, 0.4842], ["Ga", 0.3333, 0.1667, 0.4842], ["Ga", 0.5, 0.5, 0.4842], ["Ga", 0.6667, 0.8333, 0.4842], ["Ga", 0.5, 0.0, 0.4842], ["Ga", 0.6667, 0.3333, 0.4842], ["Ga", 0.8333, 0.6667, 0.4842], ["Ga", 0.8333, 0.1667, 0.4842], ["N", 0.1667, 0.6667, 0.4707], ["N", 0.3333, 1.0, 0.4707], ["N", 0.1667, 0.1667, 0.4707], ["N", 0.3333, 0.5, 0.4707], ["N", 0.5, 0.8333, 0.4707], ["N", 0.5, 0.3333, 0.4707], ["N", 0.6667, 0.6667, 0.4707], ["N", 0.8333, 1.0, 0.4707], ["N", 0.6667, 0.1667, 0.4707], ["N", 0.8333, 0.5, 0.4707], ["N", 0.0, 0.8333, 0.4707], ["N", 1.0, 0.3333, 0.4707], ["Ga", 0.1667, 0.6667, 0.4292], ["Ga", 0.3333, 1.0, 0.4292], ["Ga", 0.1667, 0.1667, 0.4292], ["Ga", 0.3333, 0.5, 0.4292], ["Ga", 0.5, 0.8333, 0.4292], ["Ga", 0.5, 0.3333, 0.4292], ["Ga", 0.6667, 0.6667, 0.4292], ["Ga", 0.8333, 1.0, 0.4292], ["Ga", 0.6667, 0.1667, 0.4292], ["Ga", 0.8333, 0.5, 0.4292], ["Ga", 0.0, 0.8333, 0.4292], ["Ga", 1.0, 0.3333, 0.4292], ["N", 0.0, 0.5, 0.4157], ["N", 0.1667, 0.8333, 0.4157], ["N", 0.0, 0.0, 0.4157], ["N", 0.1667, 0.3333, 0.4157], ["N", 0.3333, 0.6667, 0.4157], ["N", 0.3333, 0.1667, 0.4157], ["N", 0.5, 0.5, 0.4157], ["N", 0.6667, 0.8333, 0.4157], ["N", 0.5, 0.0, 0.4157], ["N", 0.6667, 0.3333, 0.4157], ["N", 0.8333, 0.6667, 0.4157], ["N", 0.8333, 0.1667, 0.4157], ["Ga", 0.0, 0.5, 0.3742], ["Ga", 0.1667, 0.8333, 0.3742], ["Ga", 0.0, 0.0, 0.3742], ["Ga", 0.1667, 0.3333, 0.3742], ["Ga", 0.3333, 0.6667, 0.3742], ["Ga", 0.3333, 0.1667, 0.3742], ["Ga", 0.5, 0.5, 0.3742], ["Ga", 0.6667, 0.8333, 0.3742], ["Ga", 0.5, 0.0, 0.3742], ["Ga", 0.6667, 0.3333, 0.3742], ["Ga", 0.8333, 0.6667, 0.3742], ["Ga", 0.8333, 0.1667, 0.3742], ["N", 0.1667, 0.6667, 0.3607], ["N", 0.3333, 1.0, 0.3607], ["N", 0.1667, 0.1667, 0.3607], ["N", 0.3333, 0.5, 0.3607], ["N", 0.5, 0.8333, 0.3607], ["N", 0.5, 0.3333, 0.3607], ["N", 0.6667, 0.6667, 0.3607], ["N", 0.8333, 1.0, 0.3607], ["N", 0.6667, 0.1667, 0.3607], ["N", 0.8333, 0.5, 0.3607], ["N", 0.0, 0.8333, 0.3607], ["N", 1.0, 0.3333, 0.3607], ["H", 0.3333, 1.0, 0.3391], ["H", 0.1667, 0.1667, 0.3391], ["H", 0.3333, 0.5, 0.3391], ["H", 0.5, 0.8333, 0.3391], ["H", 0.6667, 0.6667, 0.3391], ["H", 0.6667, 0.1667, 0.3391], ["H", 0.8333, 0.5, 0.3391], ["H", 0.0, 0.8333, 0.3391], ["H", 1.0, 0.3333, 0.3391], ["Ga", 0.0014, 0.5007, 0.0062], ["Ga", 0.163, 0.8336, 0.9972], ["Ga", 0.9971, 0.0008, 0.9986], ["Ga", 0.1732, 0.3399, 0.9979], ["Ga", 0.3404, 0.6697, 0.9986], ["Ga", 0.3342, 0.1672, 0.0063], ["Ga", 0.5042, 0.5032, 0.9994], ["Ga", 0.6687, 0.8361, 0.9993], ["Ga", 0.4994, 0.998, 0.9993], ["Ga", 0.6715, 0.3334, 0.9986], ["Ga", 0.8319, 0.6681, 0.0012], ["Ga", 0.8312, 0.1661, 0.9995], ["N", 0.1704, 0.6699, 0.0122], ["N", 0.3299, 0.9976, 0.0132], ["N", 0.1666, 0.1692, 0.0126], ["N", 0.3366, 0.5011, 0.0133], ["N", 0.5013, 0.8339, 0.0143], ["N", 0.5037, 0.3343, 0.0132], ["N", 0.6661, 0.6682, 0.0142], ["N", 0.8353, 0.0031, 0.0138], ["N", 0.6656, 0.167, 0.0135], ["N", 0.8349, 0.5013, 0.0144], ["N", 0.0001, 0.8364, 0.0135], ["N", 0.0042, 0.3346, 0.0134], ["Ga", 0.1694, 0.6691, 0.0547], ["Ga", 0.3331, 0.9979, 0.055], ["Ga", 0.1645, 0.1667, 0.0549], ["Ga", 0.3339, 0.5004, 0.0544], ["Ga", 0.5008, 0.8333, 0.0547], ["Ga", 0.5022, 0.3353, 0.0552], ["Ga", 0.6662, 0.6676, 0.0549], ["Ga", 0.8331, 0.9997, 0.0546], ["Ga", 0.6664, 0.1664, 0.0544], ["Ga", 0.8322, 0.5003, 0.0557], ["Ga", 0.0002, 0.8343, 0.0545], ["Ga", 0.0005, 0.3317, 0.0551], ["N", 0.0, 0.5, 0.0686], ["N", 0.1667, 0.8333, 0.0686], ["N", 0.0, 0.0, 0.0686], ["N", 0.1667, 0.3333, 0.0686], ["N", 0.3333, 0.6667, 0.0686], ["N", 0.3333, 0.1667, 0.0686], ["N", 0.5, 0.5, 0.0686], ["N", 0.6667, 0.8333, 0.0686], ["N", 0.5, 0.0, 0.0686], ["N", 0.6667, 0.3333, 0.0686], ["N", 0.8333, 0.6667, 0.0686], ["N", 0.8333, 0.1667, 0.0686], ["Ga", 0.0, 0.5, 0.11], ["Ga", 0.1667, 0.8333, 0.11], ["Ga", 0.0, 0.0, 0.11], ["Ga", 0.1667, 0.3333, 0.11], ["Ga", 0.3333, 0.6667, 0.11], ["Ga", 0.3333, 0.1667, 0.11], ["Ga", 0.5, 0.5, 0.11], ["Ga", 0.6667, 0.8333, 0.11], ["Ga", 0.5, 0.0, 0.11], ["Ga", 0.6667, 0.3333, 0.11], ["Ga", 0.8333, 0.6667, 0.11], ["Ga", 0.8333, 0.1667, 0.11], ["N", 0.1667, 0.6667, 0.1236], ["N", 0.3333, 1.0, 0.1236], ["N", 0.1667, 0.1667, 0.1236], ["N", 0.3333, 0.5, 0.1236], ["N", 0.5, 0.8333, 0.1236], ["N", 0.5, 0.3333, 0.1236], ["N", 0.6667, 0.6667, 0.1236], ["N", 0.8333, 1.0, 0.1236], ["N", 0.6667, 0.1667, 0.1236], ["N", 0.8333, 0.5, 0.1236], ["N", 0.0, 0.8333, 0.1236], ["N", 1.0, 0.3333, 0.1236], ["Ga", 0.1667, 0.6667, 0.165], ["Ga", 0.3333, 1.0, 0.165], ["Ga", 0.1667, 0.1667, 0.165], ["Ga", 0.3333, 0.5, 0.165], ["Ga", 0.5, 0.8333, 0.165], ["Ga", 0.5, 0.3333, 0.165], ["Ga", 0.6667, 0.6667, 0.165], ["Ga", 0.8333, 1.0, 0.165], ["Ga", 0.6667, 0.1667, 0.165], ["Ga", 0.8333, 0.5, 0.165], ["Ga", 0.0, 0.8333, 0.165], ["Ga", 1.0, 0.3333, 0.165], ["N", 0.0, 0.5, 0.1786], ["N", 0.1667, 0.8333, 0.1786], ["N", 0.0, 0.0, 0.1786], ["N", 0.1667, 0.3333, 0.1786], ["N", 0.3333, 0.6667, 0.1786], ["N", 0.3333, 0.1667, 0.1786], ["N", 0.5, 0.5, 0.1786], ["N", 0.6667, 0.8333, 0.1786], ["N", 0.5, 0.0, 0.1786], ["N", 0.6667, 0.3333, 0.1786], ["N", 0.8333, 0.6667, 0.1786], ["N", 0.8333, 0.1667, 0.1786], ["Ga", 0.0, 0.5, 0.22], ["Ga", 0.1667, 0.8333, 0.22], ["Ga", 0.0, 0.0, 0.22], ["Ga", 0.1667, 0.3333, 0.22], ["Ga", 0.3333, 0.6667, 0.22], ["Ga", 0.3333, 0.1667, 0.22], ["Ga", 0.5, 0.5, 0.22], ["Ga", 0.6667, 0.8333, 0.22], ["Ga", 0.5, 0.0, 0.22], ["Ga", 0.6667, 0.3333, 0.22], ["Ga", 0.8333, 0.6667, 0.22], ["Ga", 0.8333, 0.1667, 0.22], ["N", 0.1667, 0.6667, 0.2336], ["N", 0.3333, 1.0, 0.2336], ["N", 0.1667, 0.1667, 0.2336], ["N", 0.3333, 0.5, 0.2336], ["N", 0.5, 0.8333, 0.2336], ["N", 0.5, 0.3333, 0.2336], ["N", 0.6667, 0.6667, 0.2336], ["N", 0.8333, 1.0, 0.2336], ["N", 0.6667, 0.1667, 0.2336], ["N", 0.8333, 0.5, 0.2336], ["N", 0.0, 0.8333, 0.2336], ["N", 1.0, 0.3333, 0.2336], ["H", 0.3333, 1.0, 0.2552], ["H", 0.1667, 0.1667, 0.2552], ["H", 0.3333, 0.5, 0.2552], ["H", 0.5, 0.8333, 0.2552], ["H", 0.6667, 0.6667, 0.2552], ["H", 0.6667, 0.1667, 0.2552], ["H", 0.8333, 0.5, 0.2552], ["H", 0.0, 0.8333, 0.2552], ["H", 1.0, 0.3333, 0.2552], ["O", 0.6635, 0.3448, 0.8445], ["O", 0.1556, 0.2646, 0.8514], ["Sc", 0.5449, 0.8469, 0.6576], ["O", 0.4057, 0.3874, 0.7932], ["Zr", 0.9775, 0.8295, 0.939], ["O", 0.4612, 0.6945, 0.6878], ["O", 0.2827, 0.2008, 0.7371], ["Sc", 0.9627, 0.4679, 0.7147], ["O", 0.496, 0.1942, 0.6783], ["O", 0.5795, 0.0387, 0.7648], ["Zr", 0.6761, 0.5006, 0.9341], ["O", 0.1535, 0.4885, 0.6793], ["O", 0.4829, 0.7015, 0.9109], ["O", 0.8201, 0.1824, 0.6343], ["Sc", 0.1266, 0.8325, 0.7145], ["O", 0.7871, 0.4041, 0.7397], ["O", 0.0232, 0.9285, 0.8457], ["O", 0.2188, 0.9929, 0.7945], ["O", 0.5103, 0.4914, 0.9606], ["Sc", 0.2825, 0.4034, 0.8224], ["Sc", 0.9941, 0.3135, 0.6582], ["O", 0.348, 0.5886, 0.8442], ["O", 0.0401, 0.4667, 0.8496], ["O", 0.2481, 0.4655, 0.9006], ["Sc", 0.38, 0.9751, 0.7783], ["O", 0.6567, 0.0436, 0.9144], ["Sc", 0.8388, 0.8875, 0.758], ["O", 0.1281, 0.8236, 0.9595], ["O", 0.2585, 0.2971, 0.6843], ["Sc", 0.6713, 0.1888, 0.6611], ["O", 0.3026, 0.8989, 0.7392], ["Zr", 0.6531, 0.5027, 0.6559], ["O", 0.6605, 0.8751, 0.733], ["O", 0.7191, 0.8679, 0.7891], ["Sc", 0.4052, 0.2772, 0.7022], ["O", 0.6968, 0.3574, 0.9607], ["Sc", 0.1416, 0.0895, 0.873], ["O", 0.0584, 0.1666, 0.9007], ["O", 0.0253, 0.6469, 0.6882], ["Sc", 0.8819, 0.4657, 0.8264], ["O", 0.1574, 0.3171, 0.6337], ["O", 0.474, 0.4328, 0.8476], ["O", 0.0114, 0.9173, 0.7276], ["Sc", 0.0201, 0.2967, 0.7746], ["O", 0.9958, 0.0068, 0.9592], ["Sc", 0.0889, 0.114, 0.7163], ["O", 0.1974, 0.0285, 0.6846], ["O", 0.7458, 0.4682, 0.7923], ["Zr", 0.8499, 0.6053, 0.7604], ["O", 0.5197, 0.4786, 0.6912], ["Zr", 0.5469, 0.8762, 0.9367], ["Zr", 0.1554, 0.6546, 0.6584], ["Sc", 0.4947, 0.6065, 0.8728], ["O", 0.0384, 0.6573, 0.7418], ["O", 0.9841, 0.1321, 0.6816], ["O", 0.5067, 0.0071, 0.6353], ["Zr", 0.3367, 0.0084, 0.659], ["O", 0.8609, 0.3019, 0.7941], ["O", 0.1899, 0.8318, 0.6335], ["Sc", 0.8305, 0.8314, 0.6524], ["O", 0.9373, 0.3084, 0.912], ["O", 0.1852, 0.3474, 0.9588], ["Sc", 0.1465, 0.1457, 0.6538], ["O", 0.3046, 0.1359, 0.6319], ["O", 0.8479, 0.1897, 0.9618], ["O", 0.9086, 0.649, 0.8434], ["O", 0.3034, 0.8367, 0.6839], ["O", 0.3461, 0.1543, 0.8762], ["Sc", 0.6384, 0.6986, 0.7072], ["Sc", 0.0068, 0.1947, 0.9385], ["O", 0.1887, 0.489, 0.7959], ["Zr", 0.2832, 0.1897, 0.779], ["O", 0.9949, 0.9843, 0.6316], ["O", 0.8191, 0.6624, 0.963], ["O", 0.5979, 0.0106, 0.6882], ["O", 0.0768, 0.4379, 0.7434], ["O", 0.0163, 0.4944, 0.6332], ["Sc", 0.7461, 0.2343, 0.9289], ["O", 0.9205, 0.7874, 0.782], ["Sc", 0.5664, 0.3878, 0.8129], ["O", 0.3454, 0.6707, 0.6365], ["Sc", 0.442, 0.8515, 0.7169], ["O", 0.8435, 0.2848, 0.6882], ["O", 0.1324, 0.219, 0.7921], ["Sc", 0.6934, 0.2576, 0.7714], ["O", 0.8316, 0.6587, 0.9107], ["Zr", 0.8776, 0.7646, 0.871], ["O", 0.0341, 0.9083, 0.9006], ["O", 0.7977, 0.6535, 0.6297], ["Sc", 0.3441, 0.4988, 0.6675], ["Sc", 0.2125, 0.6286, 0.8253], ["O", 0.5123, 0.4711, 0.9055], ["O", 0.3613, 0.6647, 0.9605], ["Sc", 0.1947, 0.6295, 0.764], ["Zr", 0.3694, 0.5223, 0.9345], ["O", 0.6694, 0.8264, 0.6302], ["O", 0.9344, 0.1138, 0.7415], ["O", 0.7344, 0.8814, 0.6818], ["O", 0.4912, 0.4976, 0.6349], ["Zr", 0.0772, 0.3487, 0.8796], ["O", 0.7674, 0.6696, 0.6808], ["O", 0.7336, 0.671, 0.7417], ["O", 0.3509, 0.7979, 0.7968], ["O", 0.6759, 0.3489, 0.6352], ["Sc", 0.7889, 0.0516, 0.7055], ["Sc", 0.5532, 0.8436, 0.7739], ["O", 0.3854, 0.7056, 0.7463], ["O", 0.4908, 0.2056, 0.787], ["O", 0.0576, 0.6404, 0.8016], ["O", 0.6749, 0.8511, 0.9613], ["Zr", 0.525, 0.323, 0.8765], ["Sc", 0.0442, 0.8204, 0.8131], ["O", 0.6654, 0.3465, 0.9077], ["O", 0.6911, 0.7333, 0.8652], ["O", 0.4816, 0.9788, 0.9619]]}, "definitions": "The barrier for holes is the channel's valence edge less the insulator's, and that for electrons is the insulator's conduction edge less the channel's. By our own rule, the glass's valence edge passes over one filled level for every 20 anions, which in oxides usually puts it 0.2 to 0.7 eV under the highest, and with nitrogen can put it further. Its conduction edge passes over up to as many empty levels that are spread over fewer than ten atoms.", "run_times": ["r²SCAN and HSE06 on the channel's crystal (4 atoms): 11 s on 16 vCPUs (Intel Xeon).", "melt, quench and vibrations of the glass with PET-MAD, 6 runs (106 atoms): 1,448 to 1,593 s each on 4 vCPUs (AMD EPYC, Intel Xeon).", "r²SCAN relaxation of the glass in the DFT code, 6 runs (106 atoms): 140 to 406 s each on 16 vCPUs (AMD EPYC, Intel Xeon).", "levels of the glass in the DFT code, once with HSE06 and twice with dielectric-dependent PBE0, 6 runs (106 atoms): 230 to 471 s each on 16 vCPUs (AMD EPYC, Intel Xeon).", "melt and quench of the insulator on the channel with PET-MAD, 10 runs (283 atoms): 619 to 1,428 s each on 16 vCPUs (AMD EPYC, Intel Xeon).", "r²SCAN relaxation of the stack in the DFT code, 10 runs (373 atoms): 286 to 823 s each on 16 vCPUs (AMD EPYC, Intel Xeon)."]}